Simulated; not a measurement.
{"molecule": "SiMe3(OPh)", "what": "How trimethyl(phenoxy)silane ionises, takes up an electron and breaks into ions, in the gas", "formula": "C9H14OSi", "ligands": {"Me": "methyl", "OPh": "phenoxo"}, "about": "Each species is calculated as one molecule in vacuum, in its lowest form found. Molecules are chosen to fill series, and some have never been made.", "series": ["The ions of MMe3(OPh), in the gas", "The ions of Si(OPh)X3, in the gas", "The ions of SiMe3X, in the gas", "Ions by the loss of Me from MMe3(OPh), in the gas", "Ions by the loss of X from Si(OPh)X3, in the gas", "Ions by the loss of Me from SiMe3X, in the gas", "Ions by the loss of OPh from MMe3(OPh), in the gas", "Ions by the loss of OPh from Si(OPh)X3, in the gas", "Ions by the loss of X from SiMe3X, in the gas"], "method": {"program": "PySCF 2.15.1, with density fitting. Our own code converges most of its orbitals, by direct minimisation, moves the atoms, and does some of its sums in a faster order.", "structures": "Relaxed in ωB97X-D3(BJ) and def2-TZVP (def2-SVP on C and H past 12 atoms), with core potentials beyond Kr, and with diffuse s and p functions for an anion. Differences of its forces gave the harmonic vibrations. Hirshfeld's charges and spins rest on spherical, spin-restricted Hartree–Fock atoms in their ground configurations, with fractional fillings.", "search": "A neutral's shapes, conformers and spins were searched with the learned potential OrbMol-v2, and then with DFT. Each ion was relaxed in its likely spins, first in def2-SVP, from the neutral's structure, from forms that the potential proposed and, with up to 8 atoms, from stretched and bent ones. It's the lowest form that any start reached, even if its bonds changed. Other isomers weren't searched for, and may lie lower.", "energies": "Differences of single points on those structures, with all electrons and scalar relativity (X2C), in x2c-TZVPPall with diffuse s, p and d functions (on H, x2c-TZVPall with a diffuse s). Each electronic state is the lowest found in ωB97X-D3(BJ), and the other methods start from it. Open shells are unrestricted, and so is a singlet where that was found to lower it. The main method is ωB97M-V, whose VV10 term is added after convergence, and B2GP-PLYP is a double hybrid. Each species has the spin that is lowest in ωB97M-V, unless all three other functionals put another lower. PBE0, and r²SCAN more so, tend to spread a hole or an extra electron too widely, which makes such ions too stable. An anion counts only if it holds its electron, in ωB97M-V and at its own structure, since the energy of one that doesn't depends on the basis.", "shared_terms": "Every method's value includes the same spin–orbit shift, from two-component X2C with Boettger's screening, in a split-valence basis, with 30% exact and 70% non-collinear Slater exchange, whose spin part is scaled where a transition metal's spin would otherwise change. In tests that scaling itself lowered a state by up to 0.14 eV (2% of an ionisation energy), and which states had it isn't recorded. The shift can also miss much of a degenerate level's lowering, which matters most in small radicals of heavy metals. Adiabatic values and thresholds are for 0 K, with the same unscaled zero-point energies. Vertical ones have none. An affinity is positive where the anion lies below the neutral.", "neutrals_whose_search_was_refined_in_PBE0-D3(BJ)_in_dft": ["SiMe3(OPh)", "CH3", "SiMe3", "OPh"]}, "checks_against_measurements": ["On 58 measured vertical ionisation energies of main-group molecules (all closed-shell, and mostly halides, hydrides and organics), ωB97M-V is off by a mean of 0.14 eV (1.3%), which passes the limit of 3% that was set beforehand, as do its trends. It had no case like this one, so this counts as unchecked.", "On 34 measured adiabatic ionisation energies of main-group molecules (mostly small hydrides, halides and alkyls, and none of Ga, In, Sn or Zn), ωB97M-V is off by a mean of 0.16 eV (1.6%), which passes the limit of 3% that was set beforehand, as do its trends. It had no case like this one, so this counts as unchecked.", "On 16 measured thresholds of dissociative ionisation (of halomethanes, three hydrides and three carbonyls), ωB97M-V is off by a mean of 0.25 eV (2.1%), which passes the limit of 3% that was set beforehand, as do its trends. It had no case like this one, so this counts as unchecked.", "Vertical affinities and the other thresholds have no check of their own."], "check_of_the_search": "120 of these molecules, of up to 25 atoms, were drawn at random and calculated again from other starts, with twice the search. Of 63 main-group ones, 59 kept their ionisation energies and adiabatic affinity within 0.05 eV (about 0.5% of an ionisation energy), and in 1 a value changed by over 0.2 eV or only one search found the ion. Of 57 with a transition metal, 54 kept their ionisation energies and adiabatic affinity within 0.05 eV (about 0.5% of an ionisation energy), and in none a value changed by over 0.2 eV or only one search found the ion.", "check_in_a_second_code": "Psi4 1.11 repeated ωB97M-V's single points for 56 small molecules drawn at random, from its own first guess and with no search for the electronic state. Of 99 adiabatic ionisation energies and affinities, 88 agree within 0.02 eV (about 0.2% of an ionisation energy, or 1% of an affinity), and 9 differ by over 0.1 eV. In 8 of those Psi4's total energies are the higher, as they would be if it stopped in a higher state. The median difference is 0.3 meV. ", "doubts": ["Some of these results are doubtful; see the notes after them."], "ionisation": {"vertical_ionisation_energy": {"eV": {"ωB97M-V": 8.5, "PBE0-D3(BJ)": 8.41, "r²SCAN-D4": 8.32, "B2GP-PLYP-D3(BJ)": 8.57}, "agreement": "They agree on its sign, and span 0.25 eV (3% of ωB97M-V's).", "of_which_eV": {"spin–orbit": 0.0}}, "adiabatic_ionisation_energy": {"eV": {"ωB97M-V": 7.85, "PBE0-D3(BJ)": 7.76, "r²SCAN-D4": 7.71, "B2GP-PLYP-D3(BJ)": 7.96}, "agreement": "They agree on its sign, and span 0.25 eV (3% of ωB97M-V's).", "of_which_eV": {"zero-point": -0.02, "spin–orbit": 0.0}}, "the_ion's_relaxation_from_the_neutral's_structure_in_ωB97M-V_eV": -0.63, "the_orbital_that_is_emptied_in_ωB97M-V": {"percent_on": {"C 2p": 83, "O 2p": 14}, "rms_radius_Å": 1.9, "without_that_electron_it_is_a": "doublet"}}, "attachment": {"notes": ["At the neutral's structure, SiMe3(OPh)⁻ isn't bound in these calculations, so no vertical affinity is given.", "No form of SiMe3(OPh)⁻ was found that holds its electron and lies less than 1 eV above SiMe3(OPh), in ωB97X-D3(BJ) and without zero-point energy."]}, "breaking": {"a_threshold_is": "The least energy that an electron has to bring, for two parts at rest in their lowest forms. An ion can appear later than that, since no barrier or rate of breaking is calculated, and attachment happens only at the molecule's resonances, which aren't calculated either. A negative threshold means that the step gives out energy. To break a bond into neutrals or an ion pair, an electron usually has to excite the molecule first, which can take several eV more than the energy given. Only the breaks that are listed were calculated, and another, such as one within a ligand or the loss of H2 or HX, may need less.", "breaks": [{"parts": [{"species": "SiMe2(OPh)", "name": "dimethyl(phenoxo)silicon", "spins": {"SiMe2(OPh)": "doublet", "SiMe2(OPh)⁺": "singlet", "SiMe2(OPh)⁻": "singlet"}, "in_ωB97M-V_eV": {"adiabatic ionisation energy": 5.89, "adiabatic electron affinity": 1.44}}, {"species": "CH3", "name": "methyl radical", "spins": {"CH3": "doublet", "CH3⁺": "singlet", "CH3⁻": "singlet"}, "in_ωB97M-V_eV": {"adiabatic ionisation energy": 9.74, "adiabatic electron affinity": 0.05}}], "thresholds": [{"bond dissociation energy at 0 K": "SiMe3(OPh) → SiMe2(OPh) + CH3", "eV": {"ωB97M-V": 4.08, "PBE0-D3(BJ)": 3.83, "r²SCAN-D4": 3.66, "B2GP-PLYP-D3(BJ)": 3.91}, "agreement": "They agree on its sign, and span 0.42 eV (10% of ωB97M-V's).", "of_which_eV": {"zero-point": -0.22, "spin–orbit": 0.0}}, {"dissociative ionisation": "e⁻ + SiMe3(OPh) → SiMe2(OPh)⁺ + CH3 + 2 e⁻", "eV": {"ωB97M-V": 9.98, "PBE0-D3(BJ)": 9.94, "r²SCAN-D4": 9.81, "B2GP-PLYP-D3(BJ)": 9.9}, "agreement": "They agree on its sign, and span 0.17 eV (2% of ωB97M-V's).", "of_which_eV": {"zero-point": -0.21, "spin–orbit": 0.0}, "dissociation_energy_of_SiMe3(OPh)⁺_into_these_in_ωB97M-V_eV": 2.13}, {"dissociative ionisation": "e⁻ + SiMe3(OPh) → SiMe2(OPh) + CH3⁺ + 2 e⁻", "eV": {"ωB97M-V": 13.82, "PBE0-D3(BJ)": 13.82, "r²SCAN-D4": 13.81, "B2GP-PLYP-D3(BJ)": 13.68}, "agreement": "They agree on its sign, and span 0.14 eV (1% of ωB97M-V's).", "of_which_eV": {"zero-point": -0.17, "spin–orbit": 0.0}, "dissociation_energy_of_SiMe3(OPh)⁺_into_these_in_ωB97M-V_eV": 5.97}, {"dissociative attachment": "e⁻ + SiMe3(OPh) → SiMe2(OPh)⁻ + CH3", "eV": {"ωB97M-V": 2.65, "PBE0-D3(BJ)": 2.59, "r²SCAN-D4": 2.45, "B2GP-PLYP-D3(BJ)": 2.63}, "agreement": "They agree on its sign, and span 0.20 eV (8% of ωB97M-V's).", "of_which_eV": {"zero-point": -0.28, "spin–orbit": 0.0}}, {"dissociative attachment": "e⁻ + SiMe3(OPh) → SiMe2(OPh) + CH3⁻", "eV": {"ωB97M-V": 4.03, "PBE0-D3(BJ)": 3.9, "r²SCAN-D4": 3.79, "B2GP-PLYP-D3(BJ)": 3.95}, "agreement": "They agree on its sign, and span 0.24 eV (6% of ωB97M-V's).", "of_which_eV": {"zero-point": -0.25, "spin–orbit": 0.0}}, {"ion pair": "e⁻ + SiMe3(OPh) → SiMe2(OPh)⁺ + CH3⁻ + e⁻", "eV": {"ωB97M-V": 9.93, "PBE0-D3(BJ)": 10.01, "r²SCAN-D4": 9.94, "B2GP-PLYP-D3(BJ)": 9.95}, "agreement": "They agree on its sign, and span 0.08 eV (1% of ωB97M-V's).", "of_which_eV": {"zero-point": -0.24, "spin–orbit": 0.0}}]}, {"parts": [{"species": "SiMe3", "name": "trimethylsilyl radical", "spins": {"SiMe3": "doublet", "SiMe3⁺": "singlet", "SiMe3⁻": "singlet"}, "in_ωB97M-V_eV": {"adiabatic ionisation energy": 6.05, "adiabatic electron affinity": 0.92}}, {"species": "OPh", "name": "phenoxyl radical", "spins": {"OPh": "doublet", "OPh⁺": "singlet", "OPh⁻": "singlet"}, "in_ωB97M-V_eV": {"adiabatic ionisation energy": 8.56, "adiabatic electron affinity": 2.2}}], "thresholds": [{"bond dissociation energy at 0 K": "SiMe3(OPh) → SiMe3 + OPh", "eV": {"ωB97M-V": 4.41, "PBE0-D3(BJ)": 4.1, "r²SCAN-D4": 4.03, "B2GP-PLYP-D3(BJ)": 4.51}, "agreement": "They agree on its sign, and span 0.48 eV (11% of ωB97M-V's).", "of_which_eV": {"zero-point": -0.15, "spin–orbit": 0.0}}, {"dissociative ionisation": "e⁻ + SiMe3(OPh) → SiMe3⁺ + OPh + 2 e⁻", "eV": {"ωB97M-V": 10.45, "PBE0-D3(BJ)": 10.33, "r²SCAN-D4": 10.32, "B2GP-PLYP-D3(BJ)": 10.68}, "agreement": "They agree on its sign, and span 0.36 eV (3% of ωB97M-V's).", "of_which_eV": {"zero-point": -0.17, "spin–orbit": 0.0}, "dissociation_energy_of_SiMe3(OPh)⁺_into_these_in_ωB97M-V_eV": 2.6}, {"dissociative ionisation": "e⁻ + SiMe3(OPh) → SiMe3 + OPh⁺ + 2 e⁻", "eV": {"ωB97M-V": 12.97, "PBE0-D3(BJ)": 12.81, "r²SCAN-D4": 12.8, "B2GP-PLYP-D3(BJ)": 12.9}, "agreement": "They agree on its sign, and span 0.17 eV (1% of ωB97M-V's).", "of_which_eV": {"zero-point": -0.12, "spin–orbit": 0.0}, "dissociation_energy_of_SiMe3(OPh)⁺_into_these_in_ωB97M-V_eV": 5.12}, {"dissociative attachment": "e⁻ + SiMe3(OPh) → SiMe3⁻ + OPh", "eV": {"ωB97M-V": 3.48, "PBE0-D3(BJ)": 3.38, "r²SCAN-D4": 3.35, "B2GP-PLYP-D3(BJ)": 3.74}, "agreement": "They agree on its sign, and span 0.39 eV (11% of ωB97M-V's).", "of_which_eV": {"zero-point": -0.21, "spin–orbit": 0.0}}, {"dissociative attachment": "e⁻ + SiMe3(OPh) → SiMe3 + OPh⁻", "eV": {"ωB97M-V": 2.21, "PBE0-D3(BJ)": 1.94, "r²SCAN-D4": 1.87, "B2GP-PLYP-D3(BJ)": 2.11}, "agreement": "They agree on its sign, and span 0.34 eV (15% of ωB97M-V's).", "of_which_eV": {"zero-point": -0.18, "spin–orbit": 0.0}}, {"ion pair": "e⁻ + SiMe3(OPh) → SiMe3⁺ + OPh⁻ + e⁻", "eV": {"ωB97M-V": 8.26, "PBE0-D3(BJ)": 8.17, "r²SCAN-D4": 8.17, "B2GP-PLYP-D3(BJ)": 8.28}, "agreement": "They agree on its sign, and span 0.11 eV (1% of ωB97M-V's).", "of_which_eV": {"zero-point": -0.2, "spin–orbit": 0.0}}]}], "notes": ["In ωB97M-V the lowest dissociative ionisation here is e⁻ + SiMe3(OPh) → SiMe2(OPh)⁺ + CH3 + 2 e⁻, at 9.98 eV. It's the lowest in the other methods too.", "In ωB97M-V the lowest dissociative attachment here is e⁻ + SiMe3(OPh) → SiMe3 + OPh⁻, at 2.21 eV. It's the lowest in the other methods too."]}, "structures": [{"species": "SiMe3(OPh)", "spin": "singlet", "in_ωB97X-D3(BJ)": {"parts": [{"part": "Si", "count": 1, "Hirshfeld_charge_e": 0.44}, {"part": "Me", "count": 3, "distances_Å": {"Si–C": 1.866}, "Hirshfeld_charge_e": -0.09}, {"part": "OPh", "count": 1, "distances_Å": {"Si–O": 1.673}, "Hirshfeld_charge_e": -0.19}], "angles_degrees": {"C–Si–C": [110, 112], "C–Si–O": [105, 109]}, "zero_point_energy_eV": 5.658, "atoms_Å": "Si 0.000 0.000 0.000; C 1.237 -1.049 -0.923; H 0.720 -1.779 -1.566; H 1.879 -1.609 -0.225; H 1.886 -0.431 -1.564; C -1.069 -1.088 1.074; H -0.460 -1.648 1.801; H -1.617 -1.819 0.458; H -1.809 -0.494 1.634; C -1.021 1.035 -1.159; H -1.728 1.668 -0.600; H -1.602 0.397 -1.844; H -0.380 1.694 -1.766; C 3.029 0.551 1.687; C 3.900 0.188 2.715; C 3.424 0.000 4.014; C 2.065 0.181 4.281; C 1.186 0.544 3.260; C 1.668 0.727 1.959; O 0.812 1.105 0.959; H 3.389 0.708 0.668; H 4.964 0.053 2.496; H 4.111 -0.283 4.817; H 1.683 0.040 5.297; H 0.122 0.695 3.457"}}, {"species": "SiMe3(OPh)⁺", "spin": "doublet", "⟨S²⟩_in_ωB97M-V": 0.78, "starts_relaxed": {"by the learned potential": 28, "by DFT": 3}, "in_ωB97X-D3(BJ)": {"parts": [{"part": "Si", "count": 1, "Hirshfeld_charge_e": 0.48, "Hirshfeld_spin": 0.01}, {"part": "Me", "count": 3, "distances_Å": {"Si–C": 1.851}, "Hirshfeld_charge_e": -0.02, "Hirshfeld_spin": 0.01}, {"part": "OPh", "count": 1, "distances_Å": {"Si–O": 1.779}, "Hirshfeld_charge_e": 0.58, "Hirshfeld_spin": 0.98}], "angles_degrees": {"C–Si–C": [114, 115], "C–Si–O": [101, 106]}, "zero_point_energy_eV": 5.64, "atoms_Å": "Si 0.000 0.000 0.000; C -0.063 0.232 -1.835; H -1.029 -0.154 -2.201; H 0.730 -0.347 -2.334; H 0.012 1.281 -2.157; C -0.084 -1.764 0.524; H 0.675 -2.371 0.006; H -1.074 -2.179 0.276; H 0.065 -1.871 1.610; C -1.107 1.119 0.974; H -0.886 1.058 2.051; H -2.148 0.782 0.834; H -1.063 2.174 0.665; C 3.712 1.424 0.951; C 4.517 2.535 0.922; C 4.027 3.744 0.371; C 2.709 3.830 -0.155; C 1.883 2.736 -0.135; C 2.367 1.497 0.423; O 1.659 0.428 0.480; H 4.044 0.468 1.362; H 5.534 2.492 1.319; H 4.672 4.627 0.347; H 2.359 4.775 -0.576; H 0.869 2.784 -0.532"}}], "notes_on_the_results": {"doubts": ["In the reference determinant of B2GP-PLYP-D3(BJ), OPh is a mixture of spins (⟨S²⟩ is 0.97, against 0.75 for a pure doublet), which makes B2GP-PLYP-D3(BJ) less sure."]}, "run_times": ["ωB97X-D3(BJ) relaxations of a neutral species, with its vibrations, and its single points in four functionals and with spin–orbit coupling, and its ions at that structure, its Hartree–Fock orbitals and its dipole in small fields, in PySCF (25 atoms): 754 s on 16 vCPUs (AMD EPYC).", "search over the ions' shapes, conformers and spins, with the learned potential OrbMol-v2, 5 runs (4 to 25 atoms): 24 to 188 s each on 4 vCPUs (AMD EPYC).", "ωB97X-D3(BJ) relaxations of a cation, with its vibrations, and its single points in four functionals and with spin–orbit coupling, in PySCF (25 atoms): 1,727 s on 16 vCPUs (AMD EPYC).", "ωB97X-D3(BJ) relaxations of an anion, in PySCF (25 atoms): 456 s on 16 vCPUs (AMD EPYC).", "search over shapes, conformers and spins, with the learned potential OrbMol-v2 (21 atoms): 70 s on 4 vCPUs (AMD EPYC).", "ωB97X-D3(BJ) relaxations of a neutral species, with its vibrations, and its single points in four functionals and with spin–orbit coupling, and its ions at that structure, its Hartree–Fock orbitals and its dipole in small fields, in PySCF, 2 runs (12 to 21 atoms): 668 to 2,053 s each on 8 vCPUs (AMD EPYC).", "ωB97X-D3(BJ) relaxations of a cation, with its vibrations, and its single points in four functionals and with spin–orbit coupling, in PySCF, 2 runs (12 to 21 atoms): 758 to 761 s each on 8 vCPUs (AMD EPYC).", "ωB97X-D3(BJ) relaxations of an anion, with its vibrations, and its single points in four functionals and with spin–orbit coupling, in PySCF, 2 runs (12 to 21 atoms): 886 to 1,428 s each on 8 vCPUs (AMD EPYC, Intel Xeon).", "ωB97X-D3(BJ) relaxations of a neutral species, with its vibrations, and its single points in four functionals and with spin–orbit coupling, and its ions at that structure, its Hartree–Fock orbitals and its dipole in small fields, in PySCF, 2 runs (4 to 13 atoms): 35 to 498 s each on 4 vCPUs (AMD EPYC).", "ωB97X-D3(BJ) relaxations of a cation, with its vibrations, and its single points in four functionals and with spin–orbit coupling, in PySCF, 2 runs (4 to 13 atoms): 17 to 216 s each on 4 vCPUs (AMD EPYC).", "ωB97X-D3(BJ) relaxations of an anion, with its vibrations, and its single points in four functionals and with spin–orbit coupling, in PySCF, 2 runs (4 to 13 atoms): 29 to 260 s each on 4 vCPUs (AMD EPYC)."]}